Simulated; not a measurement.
{"formula": "Ca2Fe2C3", "space_group": "C2/m", "property": "Bader charges", "method": {"name": "r²SCAN, with Bader's analysis of the density", "program": "our DFT code", "known_error": "In our tests on over 100 crystals, our DFT code's and VASP's mean charges of an element differed by 0.01 e in the median, and by about 0.3 e at most, in perchlorates, where our DFT code's match a calculation with all the electrons."}, "notes": ["Sites are numbered by element in the order of the structure's list, and are given only where an element's atoms differ by 0.05 e or more.", "A Bader charge is not an oxidation state: in a salt it's usually smaller, and in an alloy it also counts how the atoms share the space.", "Our own script averages the atoms' charges, and gives any maximum of the density on a bond between two like atoms of a non-metal or metalloid to those atoms.", "Electrons between the atoms, as in an electride, count as an atom's unless the density has a maximum there.", "The remaining notes are on the crystal's structure and ground state.", "r²SCAN puts the magnetic metals Cr, Fe and Co too low in energy beside many of their compounds, so one that has been made can seem unstable, most of all where that element is among its competing phases."], "structure": {"cell": {"a": 9.951, "b": 3.367, "c": 6.27, "beta": 123.58}, "sites": [["Ca", "4i", 0.431, 0, 0.6623], ["Fe", "4i", 0.1972, 0, 0.0784], ["C", "2a", 0, 0, 0], ["C", "4i", 0.2032, 0, 0.7745]], "relaxed_in": "r²SCAN", "starting_structure": "a calculated one from the Alexandria database"}, "values": {"mean_charges_e": {"Ca": 1.38, "Fe": 0.58, "C": -1.31}, "charges_of_unlike_sites_e": {"C1": -1.22, "C2": -1.35}, "mean_basin_volumes_Å3": {"Ca": 12.4, "Fe": 10.3, "C": 14.0}}, "ground_state": {"method": "r²SCAN", "program": "our DFT code", "energy_above_hull_meV_per_atom": 200, "magnetic_order": "none"}, "run_times": {"this_property": ["Our DFT code, r²SCAN single point with Bader charges (7 atoms, 1,080 k-points): 10 s on 16 vCPUs (AMD EPYC)."]}}